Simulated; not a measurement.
{"formula": "Mg2Pd2Si3", "space_group": "C2/m", "property": "electric field gradients and quadrupole couplings", "method": {"name": "r²SCAN", "program": "our DFT code", "known_error": "In our tests on 74 crystals, 83 quadrupole couplings of various elements lay typically 10% from the measured ones, and within 25% four times in five, though small ones can be far off."}, "notes": ["The gradients are for atoms at rest. Vzz is the tensor's principal value of largest size. A coupling is the size of eQVzz/h, for the isotope's tabulated quadrupole moment Q (Stone, IAEA, INDC(NDS)-0833, 2021). A site's number counts its element's sites in the structure's order.", "The gradient at Pd is what is left of large parts that cancel. In our repeats of gradients over 0.3 × 10²¹ V/m² that passed our other checks, our DFT code's and VASP's sizes differed by over a quarter at 3 of 36 sites of Pd and 12 of 55 of Pt."], "caution": "Some of these results are doubtful; see the notes after them.", "structure": {"cell": {"a": 9.49, "b": 4.05, "c": 6.391, "beta": 115.25}, "sites": [["Mg", "4i", 0.3402, 0, 0.2042], ["Pd", "4i", 0.3669, 0, 0.7752], ["Si", "2a", 0, 0, 0], ["Si", "4i", 0.1083, 0, 0.4492]], "relaxed_in": "r²SCAN", "starting_structure": "a calculated one from the Alexandria database"}, "values": {"sites": {"Mg": {"Vzz_1e21_V_per_m2": -0.78, "asymmetry": 0.76, "Vzz_axis": "along a (towards a neighbouring Pd)", "isotope": "25Mg", "quadrupole_coupling_size_MHz": 3.75, "highest_NQR_line_MHz": 1.03}, "Pd": {"Vzz_1e21_V_per_m2": 2.64, "asymmetry": 0.29, "isotope": "105Pd", "quadrupole_coupling_size_MHz": 42.1, "highest_NQR_line_MHz": 12.4}, "Si1": {"Vzz_1e21_V_per_m2": -3.08, "asymmetry": 0.69}, "Si2": {"Vzz_1e21_V_per_m2": -1.41, "asymmetry": 0.76}}}, "ground_state": {"method": "r²SCAN", "program": "our DFT code", "energy_above_hull_meV_per_atom": 108, "magnetic_order": "none"}, "notes_on_the_results": {"notes": ["At Pd, Si1 and Si2, a coarser mesh of k-points may change the gradient by up to a quarter, or by 0.04 × 10²¹ V/m² where it is small."]}, "run_times": {"this_property": ["Our DFT code, r²SCAN single point with electric field gradients, 2 runs (7 atoms): 9 s (1,728 k-points) and 26 s (3,900 k-points) on 16 vCPUs (AMD EPYC)."]}}